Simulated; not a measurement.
{"formula": "CeFe4P12", "space_group": "Im-3", "property": "the band gap in the modified Becke–Johnson potential, a semilocal stand-in for a hybrid", "method": {"name": "the mBJ potential, starting from the crystal as relaxed in r²SCAN", "program": "VASP 6.6.1", "run_in": "mBJ", "in_general": "Tran and Blaha's potential (2009) is made for gaps. It is self-consistent on the ground state's structure and magnetic order, without spin–orbit coupling. In our tests against measured gaps, it erred by 0.2 eV without bias for 29 common s–p semiconductors, where r²SCAN was 0.55 too low. mBJ averaged 0.7 too low for wide-gap insulators, 0.4 for empty d shells and 1.3 for copper(I). Open d shells can be far off. VASP gives the potential and its levels, and our own scripts find the band edges.", "caveats": ["In an insulator, potentials of this kind put the f levels of Ce too near the Fermi level. So a real gap that involves them usually comes out too small, and is often missing where the shell holds electrons.", "The authors of mBJ fitted its two parameters to the measured band gaps of 23 solids, and this crystal may have been among them."]}, "notes": ["In an insulator, potentials of this kind put the f levels of Ce too near the Fermi level. So a real gap that involves them usually comes out too small, and is often missing where the shell holds electrons."], "structure": {"cell": {"a": 7.761}, "sites": [["Ce", "2a", 0, 0, 0], ["Fe", "8c", 0.25, 0.25, 0.25], ["P", "24g", 0, 0.151, 0.3513]], "relaxed_in": "r²SCAN", "starting_structure": "a calculated one from the Materials Project"}, "values": {"band_gap_in_mBJ_in_eV": 0.49, "excess_of_the_least_direct_gap_over_the_band_gap_in_mBJ_in_eV": 0.04}, "notes_on_the_results": {"notes": ["Band gap in mBJ, by VASP, on the structure that r²SCAN gave: 0.49 eV, indirect, from Γ to a point near k = (0.46, 0, 0.29). The least direct gap is 0.52 eV, at Γ. Here k is in the reciprocal axes of the conventional cell.", "The potential's strength c, which follows from the cell's mean of |∇ρ|/ρ, is 1.15. Becke and Johnson's own potential has c = 1.", "Band gap in r²SCAN itself, by our DFT code in the ground state: 0.55 eV, indirect, from Γ to a point near k = (0.46, 0, 0.32)."]}, "run_times": {"this_calculation": ["VASP, mBJ ground state and band-edge search (17 atoms, 5×5×5 k-mesh): 7.5 min on 16 vCPUs (Intel Xeon)."]}}